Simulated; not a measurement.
{"formula": "YRu4B4", "space_group": "I4_1/acd", "property": "electric field gradients and quadrupole couplings", "method": {"name": "r²SCAN", "program": "dft", "known_error": "In our tests on 74 crystals, 83 quadrupole couplings of various elements lay typically 10% from the measured ones, and within 25% four times in five, though small ones can be far off."}, "notes": ["The gradients are for atoms at rest. Vzz is the tensor's principal value of largest size. A coupling is the size of eQVzz/h, for the isotope's tabulated quadrupole moment Q (Stone, IAEA, INDC(NDS)-0833, 2021)."], "caution": "Some of these results are doubtful; see the notes after them.", "structure": {"origin_choice": 2, "cell": {"a": 7.447, "c": 14.992}, "sites": [["Y", "8b", 0, 0.25, 0.125], ["Ru", "32g", 0.1153, 0.102, 0.4366], ["B", "32g", 0.1413, 0.0829, 0.2937]], "relaxed_in": "r²SCAN", "starting_structure": "a measured one from the Crystallography Open Database"}, "values": {"sites": {"Y": {"Vzz_1e21_V_per_m2": -3.65, "asymmetry": 0.14}, "Ru": {"Vzz_1e21_V_per_m2": -5.6, "asymmetry": 0.9, "isotope": "101Ru", "quadrupole_coupling_size_MHz": 62.3, "highest_NQR_line_MHz": 16.7}, "B": {"Vzz_1e21_V_per_m2": 0.42, "asymmetry": 0.78, "Vzz_axis": "at 63° to its shortest bond (to B)", "isotope": "11B", "quadrupole_coupling_size_MHz": 0.416, "highest_NQR_line_MHz": 0.228}}}, "ground_state": {"method": "r²SCAN", "program": "dft", "energy_above_hull_meV_per_atom": 0, "magnetic_order": "none"}, "notes_on_the_results": {"notes": ["By Löwdin's projections, B's p orbital along the axis of Vzz holds 0.83 electrons, and the two across it 0.86 each on average. These counts move charge from anions to cations, so they compare only between sites with like neighbours, and to about 0.03 electron. In our tests an imbalance of under 0.2 electron followed the gradient poorly.", "At Y and Ru, a coarser mesh of k-points may change the gradient by up to a quarter, or by 0.04 × 10²¹ V/m² where it is small.", "Where the asymmetry is near 1, Vzz's sign and axis say little."]}, "run_times": {"this_property": ["r²SCAN single point with electric field gradients, 2 runs (36 atoms): 12 s (147 k-points) and 16 s (245 k-points) on 16 vCPUs (AMD EPYC).", "r²SCAN single point (36 atoms, 245 k-points): 25 s on 16 vCPUs (AMD EPYC).", "Together these used 14 vCPU-minutes."]}}